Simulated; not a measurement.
{"material": "In₀.₁₈₇₅Ga₀.₈₁₂₅N/In₀.₀₆₂₅Al₀.₉₃₇₅N on Al₀.₀₆₂₅Ga₀.₉₃₇₅N(0001)", "family": "junctions of wurtzite nitrides and oxides", "design": {"substrate": "Al0.0625Ga0.9375N", "face": "0001", "first": "In0.1875Ga0.8125N", "second": "In0.0625Al0.9375N"}, "junction": "In₀.₁₈₇₅Ga₀.₈₁₂₅N/In₀.₀₆₂₅Al₀.₉₃₇₅N on Al₀.₀₆₂₅Ga₀.₉₃₇₅N(0001)", "substrate": "Al0.0625Ga0.9375N", "face": "0001", "method": "VASP 6.6.1, with our DFT code for larger cells. Each layer is strained to the substrate's lattice and relaxed in r²SCAN+rVV10. Its band edges are HSE06's, plus the shift that spin–orbit coupling gives the valence edge in r²SCAN. A superlattice of the two, relaxed in r²SCAN, lines them up. An alloy's conduction edge is the centre of its lowest unfolded valley. For the first layer, our DFT code then relaxed the small cell and several random ones of 256 atoms in r²SCAN+rVV10, under the same strain, and calculated their levels in HSE06. The random cells' mean edges take the place of the small cell's. They are lined up with that cell by the mean potential at their atoms. The two programs' energies are matched at the small cell's highest filled and lowest empty levels, and our DFT code's unfolded weights are scaled to match VASP's in the small cell. The superlattice, the spin–orbit shift and the structures that are shown are the small cell's.", "check_against_measurements": {"summary": "Against ten measured wurtzite junctions, all with GaN or ZnO as one side, changes in the barrier for holes were worse than predicting none. That comes from ScAlN on GaN, which missed a second-hand value (Jin et al., 2020, as quoted by Lonergan et al., 2026) by 0.79 eV. Our DFT code gives the same barrier within 0.01, and the cause is unchecked. Scandium was left out of these rules after that was seen. The other nine missed by 0.07 on average, where their measured barriers average only 0.11 and none is over 0.25, so they miss the bar too. Of four barriers for electrons, two came out at about half the measured value, and one at over twice it. Larger barriers are unchecked, and the gaps weren't scored.", "properties": {"barrier for electrons": {"bar": "missed, with only four measured junctions against the six needed, which were 0.18 eV off on barriers that average 0.33", "least_change_taken_as_resolved": "0.35 eV"}, "barrier for holes": {"bar": "missed, with an error in a change of 0.25 eV, or 0.09 without one junction with scandium, where predicting no change has 0.17 and the bar is half of that", "least_change_taken_as_resolved": "0.35 eV"}}, "failed": {"barrier for holes, counting one junction with scandium, which was then left out of the family": "an error in a change of 0.25 eV, against a bar of 0.09 and 0.17 for predicting no change"}}, "limits": "The atoms are at rest and the interfaces abrupt. Each layer is taken as coherent and uniform, whether or not it could be grown so. This method's gaps are mostly too small, by up to about 0.3 eV in cubic III–V compounds, 0.5 in cubic II–VI ones and 0.9 in ZnO, so it can close a narrow gap that is really open. On this polar face the layers' polarisation gives them fields. The barriers are the steps at the interfaces, without those. In the first layer, the small cell lines indium up in a chain, which tends to lift and split its top valence levels. That is why the edges are from larger cells. The splitting and the structures that are shown, the superlattice's too, have the chain, and aren't the random alloy's. The random cells' standard errors are only from the scatter between them, and their edges aren't known to have converged with their size. The alloy of the second layer has only its small cell. An alloy's small cell can split its top valence bands without any strain, which lifts its valence edge. The small cell also mixes the valleys, so the conduction edge can lie 0.3 eV or more above the cell's lowest level, and is then uncertain by about 0.1. The line-up is the mean over two cuts of the alloy's cell, of which the first is shown. The check against measurements was made without the larger cells, so it doesn't test that step.", "definition": "A barrier is the step in energy that a carrier meets in passing from the first layer into the second, as the mean of the superlattice's two interfaces. For electrons it is the second layer's conduction edge less the first's, and for holes the first layer's valence edge less the second's.", "barriers_eV": {"HSE06": {"electrons": 1.512, "holes": 0.719}, "HSE06 with spin–orbit coupling": {"electrons": 1.512, "holes": 0.715}}, "alignment_as_calculated": "of type I, with both carriers in the first layer", "fields_along_0001_in_the_superlattices_layers_MV_per_cm": [-6.0, 7.7], "first_layer": {"material": "In0.1875Ga0.8125N", "cell": "one special quasirandom structure of 32 atoms, and 6 random cells of 256 for its edges", "unstrained_a_by_Vegards_law_A": 3.25, "mean_strain_in_plane_percent": -2.25, "strain_along_growth_axis_percent": 1.4, "mean_tensile_stress_in_plane_GPa": -9.3, "mean_bond_lengths_A": {"Ga–N": 1.941, "In–N": 2.091}, "band_gap_eV": {"HSE06": 2.517, "HSE06 with spin–orbit coupling": 2.52}, "standard_errors_of_the_random_cells_mean_eV": {"valence_edge": 0.007, "conduction_edge": 0.005, "gap": 0.012}, "small_cells_HSE06_valleys_above_its_own_conduction_edge_eV": {"Γ": [0.0], "U": [2.41, 2.38, 2.41], "K": [3.26], "M": [3.66, 3.72, 3.66]}, "small_cells_r2SCAN_splitting_of_top_two_valence_bands_by_strain_and_its_low_symmetry_eV": 0.087, "small_cells_own_highest_level_above_the_valence_edge_eV": 0.099, "structure_before_relaxing": {"cell_A": [[6.354, 0.0, 0.0], [-3.177, 5.503, 0.0], [0.0, 0.0, 10.707]], "symbols": ["In", "N", "Ga", "N", "Ga", "N", "Ga", "N", "Ga", "N", "Ga", "N", "Ga", "N", "Ga", "N", "In", "N", "Ga", "N", "Ga", "N", "Ga", "N", "Ga", "N", "In", "N", "Ga", "N", "Ga", "N"], "positions_A": [[-0.0, 1.834, 1.338], [-0.0, 1.834, 3.346], [1.588, 0.917, 4.015], [1.588, 0.917, 0.669], [-0.0, 1.834, 6.692], [-0.0, 1.834, 8.699], [1.588, 0.917, 9.369], [1.588, 0.917, 6.023], [-1.588, 4.586, 1.338], [-1.588, 4.586, 3.346], [-0.0, 3.668, 4.015], [-0.0, 3.668, 0.669], [-1.588, 4.586, 6.692], [-1.588, 4.586, 8.699], [-0.0, 3.668, 9.369], [-0.0, 3.668, 6.023], [3.177, 1.834, 1.338], [3.177, 1.834, 3.346], [4.766, 0.917, 4.015], [4.766, 0.917, 0.669], [3.177, 1.834, 6.692], [3.177, 1.834, 8.699], [4.766, 0.917, 9.369], [4.766, 0.917, 6.023], [1.588, 4.586, 1.338], [1.588, 4.586, 3.346], [3.177, 3.668, 4.015], [3.177, 3.668, 0.669], [1.588, 4.586, 6.692], [1.588, 4.586, 8.699], [3.177, 3.668, 9.369], [3.177, 3.668, 6.023]]}, "structure_after_relaxing": {"cell_A": [[6.354, 0.0, 0.0], [-3.177, 5.503, 0.0], [0.0, 0.0, 10.71]], "symbols": ["In", "N", "Ga", "N", "Ga", "N", "Ga", "N", "Ga", "N", "Ga", "N", "Ga", "N", "Ga", "N", "In", "N", "Ga", "N", "Ga", "N", "Ga", "N", "Ga", "N", "In", "N", "Ga", "N", "Ga", "N"], "positions_A": [[0.0, 1.828, 1.402], [0.0, 1.834, 3.532], [1.599, 0.892, 4.107], [1.574, 0.819, 0.507], [0.0, 1.841, 6.69], [0.0, 1.845, 8.652], [1.581, 0.907, 9.31], [1.591, 0.899, 6.064], [-1.576, 4.601, 1.278], [-1.495, 4.652, 3.253], [-0.0, 3.708, 4.041], [0.0, 3.754, 0.582], [-1.572, 4.58, 6.752], [-1.58, 4.575, 8.684], [-0.0, 3.671, 9.352], [-0.0, 3.682, 6.015], [3.177, 1.816, 1.351], [3.177, 1.732, 3.462], [4.755, 0.892, 4.107], [4.78, 0.819, 0.507], [3.177, 1.818, 6.747], [3.177, 1.836, 8.697], [4.773, 0.907, 9.31], [4.763, 0.899, 6.064], [1.576, 4.601, 1.278], [1.495, 4.652, 3.253], [3.177, 3.711, 4.083], [3.177, 3.77, 0.599], [1.572, 4.58, 6.752], [1.58, 4.575, 8.684], [3.177, 3.681, 9.346], [3.177, 3.669, 6.194]]}}, "second_layer": {"material": "In0.0625Al0.9375N", "cell": "one special quasirandom structure of 32 atoms", "unstrained_a_by_Vegards_law_A": 3.129, "mean_strain_in_plane_percent": 1.53, "strain_along_growth_axis_percent": -0.79, "mean_tensile_stress_in_plane_GPa": 6.8, "mean_bond_lengths_A": {"Al–N": 1.91, "In–N": 2.097}, "band_gap_eV": {"HSE06": 4.747, "HSE06 with spin–orbit coupling": 4.747}, "HSE06_valleys_above_conduction_edge_eV": {"Γ": [0.0], "U": [1.25, 1.25, 1.25], "K": [1.55], "M": [1.95, 1.95, 1.95]}, "r2SCAN_splitting_of_top_two_valence_bands_by_strain_and_the_cells_low_symmetry_eV": 0.119, "structure_before_relaxing": {"cell_A": [[6.354, 0.0, 0.0], [-3.177, 5.503, 0.0], [0.0, 0.0, 9.943]], "symbols": ["In", "N", "Al", "N", "Al", "N", "Al", "N", "Al", "N", "Al", "N", "Al", "N", "Al", "N", "Al", "N", "Al", "N", "Al", "N", "Al", "N", "Al", "N", "Al", "N", "Al", "N", "Al", "N"], "positions_A": [[-0.0, 1.834, 1.243], [-0.0, 1.834, 3.107], [1.588, 0.917, 3.729], [1.588, 0.917, 0.621], [-0.0, 1.834, 6.214], [-0.0, 1.834, 8.078], [1.588, 0.917, 8.7], [1.588, 0.917, 5.593], [-1.588, 4.586, 1.243], [-1.588, 4.586, 3.107], [-0.0, 3.668, 3.729], [-0.0, 3.668, 0.621], [-1.588, 4.586, 6.214], [-1.588, 4.586, 8.078], [-0.0, 3.668, 8.7], [-0.0, 3.668, 5.593], [3.177, 1.834, 1.243], [3.177, 1.834, 3.107], [4.766, 0.917, 3.729], [4.766, 0.917, 0.621], [3.177, 1.834, 6.214], [3.177, 1.834, 8.078], [4.766, 0.917, 8.7], [4.766, 0.917, 5.593], [1.588, 4.586, 1.243], [1.588, 4.586, 3.107], [3.177, 3.668, 3.729], [3.177, 3.668, 0.621], [1.588, 4.586, 6.214], [1.588, 4.586, 8.078], [3.177, 3.668, 8.7], [3.177, 3.668, 5.593]]}, "structure_after_relaxing": {"cell_A": [[6.354, 0.0, 0.0], [-3.177, 5.503, 0.0], [0.0, 0.0, 9.955]], "symbols": ["In", "N", "Al", "N", "Al", "N", "Al", "N", "Al", "N", "Al", "N", "Al", "N", "Al", "N", "Al", "N", "Al", "N", "Al", "N", "Al", "N", "Al", "N", "Al", "N", "Al", "N", "Al", "N"], "positions_A": [[-0.0, 1.834, 1.221], [-0.0, 1.834, 3.353], [1.606, 0.907, 3.762], [1.716, 0.843, 0.571], [0.0, 1.834, 6.19], [-0.0, 1.834, 8.116], [1.608, 0.906, 8.641], [1.601, 0.91, 5.658], [-1.576, 4.593, 1.21], [-1.583, 4.589, 3.136], [-0.0, 3.688, 3.762], [0.0, 3.816, 0.571], [-1.597, 4.581, 6.201], [-1.602, 4.578, 8.091], [0.0, 3.691, 8.641], [-0.0, 3.683, 5.658], [3.177, 1.82, 1.21], [3.177, 1.828, 3.136], [4.748, 0.907, 3.762], [4.638, 0.843, 0.571], [3.177, 1.844, 6.201], [3.177, 1.85, 8.091], [4.746, 0.906, 8.641], [4.753, 0.91, 5.658], [1.576, 4.593, 1.21], [1.583, 4.589, 3.136], [3.177, 3.668, 3.697], [3.177, 3.668, 0.654], [1.597, 4.581, 6.201], [1.602, 4.578, 8.091], [3.177, 3.668, 8.684], [3.177, 3.668, 5.604]]}}, "superlattice_before_relaxing": {"cell_A": [[6.354, 0.0, 0.0], [-3.177, 5.503, 0.0], [0.0, 0.0, 30.998]], "symbols": ["In", "N", "Ga", "N", "Ga", "N", "Ga", "N", "Ga", "N", "Ga", "N", "Ga", "N", "Ga", "N", "In", "N", "Ga", "N", "Ga", "N", "Ga", "N", "Ga", "N", "In", "N", "Ga", "N", "Ga", "N", "In", "N", "Ga", "N", "Ga", "N", "Ga", "N", "In", "N", "Ga", "N", "Ga", "N", "In", "N", "In", "N", "Al", "N", "Al", "N", "Al", "N", "Al", "N", "Al", "N", "Al", "N", "Al", "N", "Al", "N", "Al", "N", "Al", "N", "Al", "N", "Al", "N", "Al", "N", "Al", "N", "Al", "N", "In", "N", "Al", "N", "Al", "N", "Al", "N", "Al", "N", "Al", "N", "Al", "N", "Al", "N"], "positions_A": [[0.0, 1.828, 1.402], [-0.0, 1.834, 3.532], [1.599, 0.892, 4.107], [1.574, 0.819, 0.507], [0.0, 1.841, 6.69], [0.0, 1.845, 8.652], [1.581, 0.907, 9.31], [1.591, 0.899, 6.064], [-1.576, 4.601, 1.278], [-1.495, 4.652, 3.253], [-0.0, 3.708, 4.041], [0.0, 3.754, 0.582], [-1.572, 4.58, 6.752], [-1.58, 4.575, 8.684], [-0.0, 3.671, 9.352], [-0.0, 3.682, 6.015], [3.177, 1.816, 1.351], [3.177, 1.732, 3.462], [4.755, 0.892, 4.107], [4.78, 0.819, 0.507], [3.177, 1.818, 6.747], [3.177, 1.836, 8.697], [4.773, 0.907, 9.31], [4.763, 0.899, 6.064], [1.576, 4.601, 1.278], [1.495, 4.652, 3.253], [3.177, 3.711, 4.083], [3.177, 3.77, 0.599], [1.572, 4.58, 6.752], [1.58, 4.575, 8.684], [3.177, 3.681, 9.346], [3.177, 3.669, 6.194], [0.0, 1.828, 12.112], [-0.0, 1.834, 14.243], [1.599, 0.892, 14.818], [1.574, 0.819, 11.217], [-1.576, 4.601, 11.988], [-1.495, 4.652, 13.964], [-0.0, 3.708, 14.751], [0.0, 3.754, 11.292], [3.177, 1.816, 12.062], [3.177, 1.732, 14.172], [4.755, 0.892, 14.818], [4.78, 0.819, 11.217], [1.576, 4.601, 11.988], [1.495, 4.652, 13.964], [3.177, 3.711, 14.794], [3.177, 3.77, 11.31], [0.0, 1.834, 17.287], [0.0, 1.834, 19.418], [1.606, 0.907, 19.827], [1.716, 0.843, 16.637], [0.0, 1.834, 22.255], [0.0, 1.834, 24.181], [1.608, 0.906, 24.706], [1.601, 0.91, 21.723], [-1.576, 4.593, 17.275], [-1.583, 4.589, 19.202], [-0.0, 3.688, 19.827], [-0.0, 3.816, 16.637], [-1.597, 4.581, 22.267], [-1.602, 4.578, 24.156], [-0.0, 3.691, 24.706], [-0.0, 3.683, 21.723], [3.177, 1.82, 17.275], [3.177, 1.828, 19.202], [4.748, 0.907, 19.827], [4.638, 0.843, 16.637], [3.177, 1.844, 22.267], [3.177, 1.85, 24.156], [4.746, 0.906, 24.706], [4.753, 0.91, 21.723], [1.576, 4.593, 17.275], [1.583, 4.589, 19.202], [3.177, 3.668, 19.762], [3.177, 3.668, 16.72], [1.597, 4.581, 22.267], [1.602, 4.578, 24.156], [3.177, 3.668, 24.749], [3.177, 3.668, 21.67], [0.0, 1.834, 27.241], [0.0, 1.834, 29.373], [1.606, 0.907, 29.782], [1.716, 0.843, 26.592], [-1.576, 4.593, 27.23], [-1.583, 4.589, 29.157], [-0.0, 3.688, 29.782], [-0.0, 3.816, 26.592], [3.177, 1.82, 27.23], [3.177, 1.828, 29.157], [4.748, 0.907, 29.782], [4.638, 0.843, 26.592], [1.576, 4.593, 27.23], [1.583, 4.589, 29.157], [3.177, 3.668, 29.717], [3.177, 3.668, 26.675]]}, "superlattice_after_relaxing": {"cell_A": [[6.354, 0.0, 0.0], [-3.177, 5.503, 0.0], [0.0, 0.0, 30.998]], "symbols": ["In", "N", "Ga", "N", "Ga", "N", "Ga", "N", "Ga", "N", "Ga", "N", "Ga", "N", "Ga", "N", "In", "N", "Ga", "N", "Ga", "N", "Ga", "N", "Ga", "N", "In", "N", "Ga", "N", "Ga", "N", "In", "N", "Ga", "N", "Ga", "N", "Ga", "N", "In", "N", "Ga", "N", "Ga", "N", "In", "N", "In", "N", "Al", "N", "Al", "N", "Al", "N", "Al", "N", "Al", "N", "Al", "N", "Al", "N", "Al", "N", "Al", "N", "Al", "N", "Al", "N", "Al", "N", "Al", "N", "Al", "N", "Al", "N", "In", "N", "Al", "N", "Al", "N", "Al", "N", "Al", "N", "Al", "N", "Al", "N", "Al", "N"], "positions_A": [[-0.0, 1.826, 1.395], [0.0, 1.827, 3.544], [1.594, 0.889, 4.114], [1.597, 0.806, 0.576], [0.0, 1.838, 6.68], [0.0, 1.846, 8.644], [1.578, 0.908, 9.279], [1.59, 0.897, 6.076], [-1.576, 4.595, 1.331], [-1.496, 4.643, 3.301], [0.0, 3.695, 4.051], [-0.0, 3.771, 0.636], [-1.57, 4.578, 6.742], [-1.577, 4.576, 8.676], [0.0, 3.669, 9.321], [0.0, 3.677, 6.028], [3.177, 1.834, 1.399], [3.177, 1.728, 3.506], [4.76, 0.889, 4.114], [4.757, 0.806, 0.576], [3.177, 1.812, 6.736], [3.177, 1.833, 8.692], [4.776, 0.908, 9.279], [4.764, 0.897, 6.076], [1.576, 4.595, 1.331], [1.496, 4.643, 3.301], [3.177, 3.705, 4.106], [3.177, 3.777, 0.626], [1.57, 4.578, 6.742], [1.578, 4.576, 8.676], [3.177, 3.682, 9.304], [3.177, 3.665, 6.216], [-0.0, 1.833, 12.081], [-0.0, 1.838, 14.232], [1.622, 0.884, 14.728], [1.567, 0.825, 11.191], [-1.579, 4.602, 11.928], [-1.504, 4.649, 13.899], [-0.0, 3.735, 14.672], [-0.0, 3.754, 11.266], [3.177, 1.829, 11.986], [3.177, 1.755, 14.096], [4.732, 0.884, 14.728], [4.787, 0.825, 11.19], [1.579, 4.602, 11.928], [1.504, 4.649, 13.899], [3.177, 3.72, 14.745], [3.177, 3.779, 11.265], [-0.0, 1.845, 17.285], [-0.0, 1.832, 19.412], [1.602, 0.907, 19.861], [1.719, 0.826, 16.673], [-0.0, 1.831, 22.288], [0.0, 1.833, 24.184], [1.61, 0.906, 24.717], [1.597, 0.91, 21.733], [-1.565, 4.594, 17.353], [-1.572, 4.587, 19.244], [-0.0, 3.677, 19.871], [-0.0, 3.838, 16.636], [-1.599, 4.579, 22.282], [-1.603, 4.58, 24.15], [0.0, 3.693, 24.708], [-0.0, 3.676, 21.741], [3.177, 1.801, 17.336], [3.177, 1.814, 19.233], [4.752, 0.907, 19.861], [4.635, 0.826, 16.673], [3.177, 1.842, 22.282], [3.177, 1.849, 24.15], [4.744, 0.906, 24.717], [4.757, 0.91, 21.733], [1.564, 4.594, 17.353], [1.571, 4.587, 19.244], [3.177, 3.663, 19.787], [3.177, 3.67, 16.892], [1.599, 4.58, 22.282], [1.603, 4.58, 24.15], [3.177, 3.668, 24.751], [3.177, 3.666, 21.675], [0.0, 1.844, 27.233], [0.0, 1.847, 29.341], [1.602, 0.896, 29.734], [1.718, 0.847, 26.582], [-1.577, 4.591, 27.214], [-1.586, 4.581, 29.111], [0.0, 3.703, 29.757], [0.0, 3.821, 26.567], [3.177, 1.828, 27.229], [3.177, 1.843, 29.138], [4.752, 0.896, 29.734], [4.636, 0.847, 26.582], [1.578, 4.591, 27.214], [1.586, 4.581, 29.111], [3.177, 3.689, 29.713], [3.177, 3.67, 26.648]]}, "run_times": ["r²SCAN+rVV10 relaxation of the 32-atom cell in our DFT code (32 atoms): 67 s on 16 vCPUs (Intel Xeon).", "HSE06 levels of the 32-atom cell in our DFT code (32 atoms): 29 s on 16 vCPUs (Intel Xeon).", "r²SCAN+rVV10 relaxation of a random cell of 256 atoms in our DFT code, 6 runs (256 atoms): 154 to 457 s each on 32 vCPUs (AMD EPYC, Intel Xeon).", "HSE06 levels of a random cell of 256 atoms in our DFT code, 6 runs (256 atoms): 257 to 551 s each on 32 vCPUs (Intel Xeon)."]}